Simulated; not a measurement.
{"formula": "HoRh3C", "space_group": "Pm-3m", "property": "orbital make-up of the electronic states", "method": {"name": "r²SCAN, with Löwdin's projections of the states", "program": "our DFT code", "known_error": "In our tests on 61 crystals, our DFT code and VASP agreed within 0.05 eV on a centre and 1 point on a share nine times in ten, but another choice of orbitals often changes a share by 10 to 60% of itself, and typically moves a centre by 0.1 eV, or by 0.3 for an early metal's d and 0.7 for a metal's p."}, "notes": ["Our DFT code projects the states on free atoms' orbitals, made orthogonal by Löwdin's method, and our own script averages over energy, so counts and shares are approximate.", "A shell's centre is the mean energy of the middle 80% of its filled states, over all its element's atoms, and its marks are the means around their 10% and 90% points. Its count includes its share of the bonds, so a formally empty shell has one too.", "Energies are from the Fermi level, and states are counted down to −12 eV, or −17 for Ho 5d and C 2p. A shell may have gaps between its marks, so its centre is a mean and needn't be a level. Weight in a distant band can pull a mark far out, and the centre too.", "Densities of states are of both spins, and are converged to about 5%, except beside narrow peaks and in dips. Those at the Fermi level are averaged over about 0.1 eV, so beside a steep edge they take in its tail.", "The rest of the states lies in shells that aren't named, such as most elements' outer s, or in no orbital, as between the atoms. Most metals' empty p shells aren't projected on, so their neighbours' counts and shares take in part of that weight.", "The d shell of Ho is wide enough to take in part of the neighbours' states, so its weight in the filled states and at the Fermi level can be too high.", "The remaining notes are on the crystal's structure and ground state.", "Ho is calculated as trivalent, with its 4f electrons held in the core, so their moment and levels are left out. Its PAW file is pslibrary's, regenerated with an added f projector that was set by agreement with VASP."], "structure": {"cell": {"a": 4.136}, "sites": [["Ho", "1a", 0, 0, 0], ["Rh", "3c", 0, 0.5, 0.5], ["C", "1b", 0.5, 0.5, 0.5]], "relaxed_in": "r²SCAN", "starting_structure": "a calculated one from the Materials Project"}, "values": {"filled_shells": {"Ho 5d": {"electrons_per_atom": 2.0, "centre_eV": -3.34, "lower_mark_eV": -5.5, "upper_mark_eV": -1.5}, "Rh 4d": {"electrons_per_atom": 8.1, "centre_eV": -3.01, "lower_mark_eV": -5.6, "upper_mark_eV": -1.1}, "C 2p": {"electrons_per_atom": 3.1, "centre_eV": -6.03, "lower_mark_eV": -7.6, "upper_mark_eV": -3.1}}, "states_at_the_fermi_level_per_eV_per_atom": 0.09, "mean_states_per_eV_per_atom_in_ranges_from_the_fermi_level": {"−1.5 to 0 eV": 0.49, "−0.3 to 0 eV": 0.15, "0 to 0.3 eV": 0.13, "0 to 1.5 eV": 0.54}, "shares_at_the_fermi_level_percent": {"Rh 4d": 75, "C 2p": 10, "Ho 5d": 3, "the rest": 12}, "states_at_the_fermi_level_per_eV_per_atom_of_its_element": {"Ho 5d": 0.013, "Rh 4d": 0.11, "C 2p": 0.047}}, "ground_state": {"method": "r²SCAN", "program": "our DFT code", "energy_above_hull_meV_per_atom": 20, "magnetic_order_without_4f_moments": "none"}, "notes_on_the_results": {"notes": ["Within 1.5 eV of the Fermi level the density of states, per eV and atom and averaged over about 0.1 eV, is highest (0.89) at the lower end of that range. Within 1.5 eV of the Fermi level it is lowest (0.080) at −0.05 eV."]}, "run_times": {"this_property": ["Our DFT code, r²SCAN single point with density of states (5 atoms, 9×9×9 k-mesh, 16×16×16 k-mesh for the density of states): 12 s on 4 vCPUs (AMD EPYC)."]}}